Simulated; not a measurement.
{"title": "Selective deposition: MoCl₅ [molybdenum pentachloride] on a layer of the inhibitor aniline on bare Ir(111)", "layer": {"each_molecule_binds_by": "aniline → aniline*", "molecules_in_the_full_cell": 2, "molecules_per_nm2": 1.3, "note": "The layer is taken as given here, whether or not it would form and last at a process's temperature."}, "notation": "A star marks what is bound to the surface, and an inhibitor's group is written as its formula in square brackets.", "series": [{"series": "Selective deposition: MoCl₅ [molybdenum pentachloride] on a layer of aniline on each surface", "what_changes": "the surface"}, {"series": "Selective deposition: each precursor on a layer of aniline on bare Ir(111)", "what_changes": "the precursor"}, {"series": "Selective deposition: MoCl₅ [molybdenum pentachloride] on a layer of each inhibitor on bare Ir(111)", "what_changes": "the inhibitor"}], "method": {"slab": "The slab was cut from the bulk crystal, with 4 atomic layers. The lowest 2 are held at the bulk's places. Its pattern was then repeated in a wider cell. Learned potentials proposed the layer's packing. For this record DFT relaxed all but the 50 held atoms of the slab's 128 (Ir₁₀₀C₁₂H₁₄N₂), in a periodic cell of 13.55 by 13.55 Å at 120° (1.59 nm²) that is 25 Å high. Those atoms and that height are the full layer's.", "dft": "Plane-wave PAW DFT, with a cutoff of 570 eV (around which the plane waves fade out), a 2×2 mesh of k-points shifted from Γ by 0.5 and 0.5 of a step, Gaussian smearing of 0.2 eV and a dipole correction. Each gas is one molecule in a box, at the same cutoff. Structures were converged on r²SCAN+rVV10's own forces, to 0.05 eV/Å, or at worst 0.1, unless a doubt says otherwise, by our optimiser, in which a learned potential only chooses the next point. Each energy is then a single point with a search for lower electronic states, magnetic ones included. The values in optB88-vdW and rev-vdW-DF2 are such single points on r²SCAN+rVV10's structures, and not those methods' own minima or saddles.", "search": "The structures were proposed by the potential PET-MAD (PET-MAD-S 1.6, learned from r²SCAN without spin), with D3(BJ) added. For binding, the whole precursor was dropped on the layer from up to 32 starts, and the lowest were briefly annealed with the layer. A reaction's own start counts as bound too, unless the potential's way in to it has a hump that would hinder it. A lower start behind such a hump is noted, or listed as a reaction if it binds by over 1.8 eV. Each search's energies count from the lowest, in DFT, of a few forms of the layer alone, among them any lower one that it had itself made. These reactions were searched, unless a note says otherwise: the sort that is fastest on the clean face and up to two others, at the roomiest places that the layer leaves, and the likeliest of a few sorts of attack on the inhibitor. For each, the precursor was lowered into the layer from up to 32 starts, held with its bonds half made, and annealed. The lowest structures were climbed to saddles, or scanned along those bonds. Where the top was low, the precursor was also drawn back out by stages, to look for a higher point on its way in. DFT then converged the best path's top and its products, but didn't follow the path between them. A saddle has a negative curvature in DFT along the reacting bonds, and may have soft unstable motions besides. Where none was reached, the top is a structure that springs held, without the springs' energy, which can lie above or below the true saddle. Where the way in has a top too, the values are for the one whose free energy at 500 K is estimated to be higher, and each rate takes whichever is higher by its own method and temperature. A second learned potential also annealed some of the best structures, and its structure is used where DFT found that clearly lower. A lower pose or path, or another reaction altogether, may exist.", "states": "All of these are r²SCAN+rVV10's, unless a key names another method. An atom's number is its place in the cell, and a bonded neighbour is any atom within about 1.3 times the sum of the covalent radii, which at a saddle can be a mere contact. Energies count from the surface before the step, with any arriving gas far away. Atoms' moments are Hirshfeld's. The dipole is the whole cell's, and is positive where its positive end is on top. The room above a site is the mean distance to the inhibitors' nearest heavy atom from points 1.5, 3 and 4.5 Å above it, each counted up to 6 Å. Positions are those of the precursor and the atoms that hold it, with the vacuum along +z.", "rates": "Rates are by transition-state theory, from each named method's energies on r²SCAN+rVV10's structures, with a value for each temperature. The spread is the range of the methods' logarithms. rev-vdW-DF2 and optB88-vdW are close kin, so their agreement shows little. Gases are ideal, with their translation, rigid rotation, symmetry number and spin. Vibrations from the clean face are r²SCAN+rVV10's harmonic ones for the same sort of state without the inhibitor, so they leave out any entropy that crowding takes. Estimated vibrations come from a rule of ours, which turns a gas's rigid motions into soft vibrations and is fitted to calculated ones, so their prefactors are only typical ones. On 919 calculated states, most of them outside that fit, it misses the free energy's thermal part by 12% on average (about 13-fold in a rate at 280 °C), and by far more with bulky ligands, so it's shifted to match a like calculated state where there is one. Every site is taken to cover 0.2 nm², to match the calculated one, to ignore its neighbours and to trap each molecule that strikes it while it's empty. Desorption follows from that by detailed balance. “At once” marks a constant over kT/h, about 10¹³ s⁻¹, where this theory fails and no spread is given. A reaction's rate is how fast an unreacted site is converted for good, if that were its only reaction. A product can fall back until its by-product leaves, or until a further step uses it up, which is assumed to take a second. Only the time that a site spends unreacted is counted, so a rate can exceed that step's. A reaction with no barrier, whose product lies below the bound molecule, is taken straight from the gas, with no wait as that molecule, so its rate is an upper limit. The rate includes the wait for a molecule, so it can't exceed the collisions, and methods that all reach that limit may still differ on the barrier. Tunnelling, other conformers and a weakly bound molecule's free gliding are left out, so the spread isn't the whole error. These are single steps on an ideal face, and not rates of growth."}, "known_errors": ["This method's transition states missed our check against measurements: r²SCAN+rVV10 put 18 of 19, mostly of small molecules on silicon and metals, lower against the gas than experiments do, and was off by 0.38 eV on average (76% of their mean size, or 3.7 decades in a rate at 250 °C), and rev-vdW-DF2 by 0.30 eV (59%). A second check judged r²SCAN+rVV10's mean errors by pass marks that we fixed beforehand. Its measurements are mostly of small molecules, and its desorptions mostly of weakly bound ones, near 200 K. The 55 free-energy barriers to desorption from metals were 22% off, mostly too high, which passes, but is no better than guessing one value for all (rev-vdW-DF2 was 30% off, mostly too low, and misses). Without Au and Ag r²SCAN+rVV10's error is 32%, which would miss. The 31 on bare oxides and graphite were 18% off, which passes (rev-vdW-DF2 was 29% off, and misses). The 20 prefactors of desorption were 1.5 decades off, mostly too high, which only just passes, but is no better than guessing one value for all. The 16 free-energy barriers to a first reaction on metals were 26% off, mostly too low, which misses (rev-vdW-DF2 was 26% off, mostly too low, and misses). The 14 free-energy barriers to a layer's decomposition on metals were 51% off, mostly too high, which misses, and is no better than guessing one value for all (rev-vdW-DF2 was 50% off, and misses). The worst was four times too high, in a perfect layer that left its fragments no free site, and 3 more layers gave no value. The 10 chances that a precursor reacts at a collision were 4.2 decades off, too high in 8, which misses, and is no better than guessing one value for all (rev-vdW-DF2 was 4.0 decades off, too high in 8, and misses). About half of those references are our estimates from the dose that saturates a face, whereas the calculation is for its best site. The 12 chances that H₂ or CH₄ reacts at a collision with a metal were 1.6 decades off, too high in 12, which passes (rev-vdW-DF2 was 1.0 decades off, too high in 10, and passes). The 43 full layers' densities were 27% off, which misses. On metals the outcome was right for 42 of 43 molecules that react on heating, and 18 of 27 that leave whole, which misses. Another 5 of its slowest cases hadn't ended. No rate was checked for a precursor of Mo, Ru or Hf, on a native oxide, or for any precursor on a layer.", "The layer is one packing in a small periodic cell, on an ideal slab, and a missing molecule repeats in every cell. A real layer has a range of gaps, and boundaries and dirt, and can spread aside to make room. A co-reactant can also change it, as by hydrolysing a silane's remaining ligands. So these numbers don't say whether a real film grows. No barrier in a layer has been checked against a measurement.", "Forty cases on layers were searched again, from another seed and with twice the effort. In r²SCAN+rVV10, 76 bound states moved by 0.06 eV on average (5% of the binding), and three were lower by 0.2 to 0.9 eV. 126 reactions' tops moved by 0.15 eV (13% of their mean distance from the gas's level): 12 were lower by 0.2 to 1.3 eV, and 14 higher by 0.2 to 1.0. So the fastest rate at 250 °C moved over a hundredfold on 17 of 75 faces. Both searches share their potentials and their rules for sites, and can miss the same path.", "Outside the rates, energies are electronic ones, extrapolated to no smearing, with no zero-point, thermal or entropy terms and no spin–orbit coupling. They hold for this slab and coverage, and the slab's size wasn't varied for this case.", "These are calculated steps on ideal slabs, and no forecast of whether or where a film grows, even where the methods agree. A rule that we built on such steps called 22 of 50 published cases of selective deposition rightly (44%), where always saying “no selectivity” gets 25."], "on_the_full_layer": {"the_layer_alone": {"room_above_the_roomiest_site_Å": 4.9, "work_function_eV": 3.57, "dipole_e_Å": 1.83}, "binding": {"value": {"quantity": "adsorption energy of the whole precursor, which is negative where it binds", "eV": {"r²SCAN+rVV10": -4.45, "optB88-vdW": -3.83, "rev-vdW-DF2": -3.72}, "agreement": "The slab's 3 methods with dispersion agree on the sign, and span 0.73 eV, or 16% of r²SCAN+rVV10's value."}, "held_by": "bonding of its Mo to the face's Ir, bonding of its Cl to the face's Ir and hydrogen bonding of its Cl to an inhibitor's H", "shortest_distances_Å": {"its Cl to the face's Ir": 2.44, "its Mo to the face's Ir": 2.32}, "height_of_its_Mo_above_the_undisturbed_layer's_highest_heavy_atom_Å": 0.3, "bader_charge_of_the_bound_molecule_e": -1.0}, "reactions": [{"sort": "scission of its Mo–Cl bond", "equation": "MoCl₅ → MoCl₄* + Cl*", "outcome": "DFT converged a saddle, which in the learned potential leads from the whole precursor to the products. On the way in between the inhibitors, the potential found no hump that lay above both its own top of the reaction and a level 1.1 eV under the gas.", "values": [{"quantity": "energy of the saddle, from the layer and the gas apart", "eV": {"r²SCAN+rVV10": -4.16, "optB88-vdW": -3.43, "rev-vdW-DF2": -3.4}, "agreement": "The slab's 3 methods with dispersion agree on the sign, and span 0.76 eV, or 18% of r²SCAN+rVV10's value."}, {"quantity": "barrier, from the bound precursor to the saddle", "eV": {"r²SCAN+rVV10": 0.28, "optB88-vdW": 0.4, "rev-vdW-DF2": 0.32}, "agreement": "The slab's 3 methods with dispersion span 0.12 eV, or 43% of r²SCAN+rVV10's value."}, {"quantity": "that top less the same reaction's on the clean face, each from its own reactants apart, in its own cell and at its own best site, which needn't be the same one", "eV": {"r²SCAN+rVV10": -0.15, "optB88-vdW": -0.25, "rev-vdW-DF2": -0.1}, "agreement": "The slab's 3 methods with dispersion agree on the sign, and span 0.15 eV, or 100% of r²SCAN+rVV10's value."}, {"quantity": "reaction energy with all the products on the surface, from the layer and the gas apart", "eV": {"r²SCAN+rVV10": -5.24, "optB88-vdW": -4.62, "rev-vdW-DF2": -4.48}, "agreement": "The slab's 3 methods with dispersion agree on the sign, and span 0.76 eV, or 15% of r²SCAN+rVV10's value."}], "states": [{"state": "the reaction's top", "energy_eV": -4.16, "lengths_Å": {"Mo129–Cl131": 3.53, "Mo129–Ir98": 2.34, "Cl131–Ir96": 2.37}, "height_of_its_Mo_above_the_undisturbed_layer's_highest_heavy_atom_Å": 0.1, "bonded_neighbours_Å": {"Ir96": "Cl131 2.37, 9 Ir at 2.66 to 2.74", "Ir98": "Mo129 2.34, 9 Ir at 2.66 to 2.81", "Mo129": "Ir98 2.34, Ir85 2.96, Ir81 3.24, Cl132 2.34, Cl133 2.38, Cl134 2.39, Cl130 2.43", "Cl131": "Ir96 2.37"}, "bader_charges_e": {"Ir96": 0.13, "Ir98": -0.25, "Mo129": 1.62, "Cl131": -0.52}, "moments_muB": {"cell": 1.18, "Ir96": 0.0, "Ir98": -0.09, "Mo129": 1.08, "Cl131": 0.0}, "work_function_eV": 4.45, "dipole_e_Å": 1.04}, {"state": "the products on the surface", "energy_eV": -5.24, "lengths_Å": {"Mo129–Cl131": 7.13, "Mo129–Ir98": 2.27, "Cl131–Ir96": 5.2}, "height_of_its_Mo_above_the_undisturbed_layer's_highest_heavy_atom_Å": 0.3, "bonded_neighbours_Å": {"Ir96": "Cl132 2.53, 9 Ir at 2.69 to 2.74", "Ir98": "Mo129 2.27, 9 Ir at 2.70 to 2.86", "Mo129": "Ir98 2.27, Cl133 2.33, Cl130 2.34, Cl132 2.48, Cl134 2.48", "Cl131": "Ir94 2.42"}, "bader_charges_e": {"Ir96": 0.07, "Ir98": -0.26, "Mo129": 1.62, "Cl131": -0.56}, "moments_muB": {"cell": 1.13, "Ir96": 0.0, "Ir98": -0.1, "Mo129": 1.1, "Cl131": 0.0}, "work_function_eV": 4.55, "dipole_e_Å": 0.96}]}, {"sort": "the reaction of a pose as DFT relaxed it", "equation": "MoCl₅ → its products* (Mo–Cl parted)", "outcome": "A pose that the learned potential had reached from the gas, with springs keeping the precursor whole, reacted as DFT relaxed it. No barrier before that pose was searched for.", "values": [{"quantity": "reaction energy with all the products on the surface, from the layer and the gas apart", "eV": {"r²SCAN+rVV10": -4.67, "optB88-vdW": -3.89, "rev-vdW-DF2": -3.9}, "agreement": "The slab's 3 methods with dispersion agree on the sign, and span 0.78 eV, or 17% of r²SCAN+rVV10's value."}], "states": [{"state": "the products on the surface", "energy_eV": -4.67, "height_of_its_Mo_above_the_undisturbed_layer's_highest_heavy_atom_Å": 0.1, "bonded_neighbours_Å": {"Mo129": "Cl134 2.37, Cl130 2.38, Cl132 2.42, Cl133 2.51, Cl131 2.75, Ir89 2.41, Ir93 2.87, Ir88 3.16"}, "bader_charges_e": {"Mo129": 1.62}, "moments_muB": {"cell": 1.09, "Mo129": 1.1}, "work_function_eV": 4.53, "dipole_e_Å": 0.97}], "positions_Å": {"the products on the surface": "Ir85 8.13 6.22 12.66; Ir88 8.07 1.54 12.67; Ir93 10.84 1.52 12.72; Ir94 12.24 3.93 12.62; Mo129 9.73 3.10 14.86; Cl130 7.78 1.76 15.09; Cl131 8.32 5.45 15.02; Cl132 10.93 1.01 15.11; Cl133 12.06 4.00 15.06; Cl134 9.70 3.51 17.20"}}], "not_searched": ["No further reaction was searched, since in the learned potential the precursor reacts freely with the face itself."], "note_on_the_rates": "The bound precursor hardly leaves at these temperatures, so its metal is taken up however slowly it then reacts.", "rates": {"celsius": [250, 400, 550], "gas_pressure_Pa": 10, "log10_collisions_with_a_site_per_second": [4.1, 4.1, 4.0], "the_whole_molecule": {"vibrations": "estimated", "entropy_of_adsorption_J_per_mol_K_at_400_C_and_1_bar": -214, "desorption": {"log10_prefactor_per_second_at_400_C": 19.1, "arrhenius_activation_energy_eV_at_400_C": {"r²SCAN+rVV10": 4.36, "rev-vdW-DF2": 3.64, "optB88-vdW": 3.75}, "log10_rate_constant_per_second": {"r²SCAN+rVV10": [-23.0, -13.6, -7.7], "rev-vdW-DF2": [-16.0, -8.2, -3.2], "optB88-vdW": [-17.0, -9.0, -3.9], "spread": [7.0, 5.4, 4.5]}}, "log10_share_of_sites_taken_if_it_did_not_react": {"r²SCAN+rVV10": [0.0, 0.0, 0.0], "rev-vdW-DF2": [0.0, 0.0, 0.0], "optB88-vdW": [0.0, 0.0, 0.0], "spread": [0.0, 0.0, 0.0]}}, "reactions": [{"equation": "MoCl₅ → MoCl₄* + Cl*", "vibrations": "from the clean face and estimated", "over_its_transition_state_from_the_bound_molecule": {"log10_prefactor_per_second_at_400_C": 13.2, "log10_rate_constant_per_second": {"r²SCAN+rVV10": [9.9, 10.6, 11.1], "rev-vdW-DF2": [9.6, 10.4, 10.9], "optB88-vdW": [8.8, 9.8, 10.4], "spread": [1.1, 0.8, 0.7]}}, "log10_rate_per_site_per_second_if_it_were_the_only_reaction": {"r²SCAN+rVV10": [4.1, 4.1, 4.0], "rev-vdW-DF2": [4.1, 4.1, 4.0], "optB88-vdW": [4.1, 4.1, 4.0], "spread": [0.0, 0.0, 0.0]}}, {"equation": "MoCl₅ → its products* (Mo–Cl parted)", "note": "No barrier was found on the path to its product, so its rate is an upper limit.", "vibrations": "estimated", "log10_chance_that_a_colliding_molecule_reacts_before_it_leaves": {"r²SCAN+rVV10": [0.0, 0.0, 0.0], "rev-vdW-DF2": [0.0, 0.0, 0.0], "optB88-vdW": [0.0, 0.0, 0.0], "spread": [0.0, 0.0, 0.0]}, "log10_rate_per_site_per_second_if_it_were_the_only_reaction": {"r²SCAN+rVV10": [4.1, 4.1, 4.0], "rev-vdW-DF2": [4.1, 4.1, 4.0], "optB88-vdW": [4.1, 4.1, 4.0], "spread": [0.0, 0.0, 0.0]}}]}}, "on_the_layer_with_one_molecule_missing": {"the_layer_alone": {"room_above_the_roomiest_site_Å": 5.6, "work_function_eV": 4.42, "dipole_e_Å": 1.09}, "binding": {"origin": "It was proposed on the full layer, and DFT began from that layer's structures less the missing molecule, since the search here had found nothing as low.", "value": {"quantity": "adsorption energy of the whole precursor, which is negative where it binds", "eV": {"r²SCAN+rVV10": -4.37, "optB88-vdW": -3.61, "rev-vdW-DF2": -3.68}, "agreement": "The slab's 3 methods with dispersion agree on the sign, and span 0.76 eV, or 17% of r²SCAN+rVV10's value."}, "held_by": "bonding of its Mo to the face's Ir, bonding of its Cl to the face's Ir and hydrogen bonding of its Cl to an inhibitor's H", "shortest_distances_Å": {"its Cl to the face's Ir": 2.41, "its Mo to the face's Ir": 2.51}, "height_of_its_Mo_above_the_undisturbed_layer's_highest_heavy_atom_Å": 0.0, "bader_charge_of_the_bound_molecule_e": -0.78}, "reactions": [{"sort": "scission of its Mo–Cl bond", "equation": "MoCl₅ → MoCl₄* + Cl*", "outcome": "DFT converged a saddle, which in the learned potential leads from the whole precursor to the products. On the way in between the inhibitors, the potential found no hump that lay above both its own top of the reaction and a level 1.1 eV under the gas.", "values": [{"quantity": "energy of the saddle, from the layer and the gas apart", "eV": {"r²SCAN+rVV10": -4.06, "optB88-vdW": -3.28, "rev-vdW-DF2": -3.35}, "agreement": "The slab's 3 methods with dispersion agree on the sign, and span 0.78 eV, or 19% of r²SCAN+rVV10's value."}, {"quantity": "barrier, from the bound precursor to the saddle", "eV": {"r²SCAN+rVV10": 0.31, "optB88-vdW": 0.33, "rev-vdW-DF2": 0.33}, "agreement": "The slab's 3 methods with dispersion span 0.02 eV, or 6% of r²SCAN+rVV10's value."}, {"quantity": "that top less the same reaction's on the clean face, each from its own reactants apart, in its own cell and at its own best site, which needn't be the same one", "eV": {"r²SCAN+rVV10": -0.04, "optB88-vdW": -0.1, "rev-vdW-DF2": -0.05}, "agreement": "The slab's 3 methods with dispersion agree on the sign, and span 0.06 eV, about a value near zero."}, {"quantity": "reaction energy with all the products on the surface, from the layer and the gas apart", "eV": {"r²SCAN+rVV10": -4.36, "optB88-vdW": -3.63, "rev-vdW-DF2": -3.62}, "agreement": "The slab's 3 methods with dispersion agree on the sign, and span 0.74 eV, or 17% of r²SCAN+rVV10's value."}], "states": [{"state": "the reaction's top", "energy_eV": -4.06, "lengths_Å": {"Mo115–Cl117": 2.99, "Mo115–Ir90": 2.44, "Cl117–Ir89": 2.52}, "height_of_its_Mo_above_the_undisturbed_layer's_highest_heavy_atom_Å": 0.0, "bonded_neighbours_Å": {"Ir89": "Cl117 2.52, 9 Ir at 2.66 to 2.77", "Ir90": "Mo115 2.44, 9 Ir at 2.66 to 2.80", "Mo115": "Cl116 2.34, Cl118 2.39, Cl119 2.41, Cl120 2.51, Ir90 2.44, Ir100 2.81, Ir85 2.94", "Cl117": "Ir89 2.52, Ir94 2.53"}, "bader_charges_e": {"Ir89": 0.06, "Ir90": -0.2, "Mo115": 1.62, "Cl117": -0.45}, "moments_muB": {"cell": 1.05, "Ir89": 0.01, "Ir90": -0.06, "Mo115": 1.01, "Cl117": 0.0}, "work_function_eV": 4.9, "dipole_e_Å": 0.65}, {"state": "the products on the surface", "energy_eV": -4.36, "lengths_Å": {"Mo115–Cl117": 5.27, "Mo115–Ir90": 2.31, "Cl117–Ir89": 3.57}, "height_of_its_Mo_above_the_undisturbed_layer's_highest_heavy_atom_Å": 0.1, "bonded_neighbours_Å": {"Ir89": "9 Ir at 2.64 to 2.73", "Ir90": "Mo115 2.31, 9 Ir at 2.63 to 2.83", "Mo115": "Cl116 2.29, Cl118 2.42, Cl119 2.43, Cl120 2.44, Ir90 2.31, Ir100 2.92, Ir85 3.26", "Cl117": "Ir93 2.35"}, "bader_charges_e": {"Ir89": -0.02, "Ir90": -0.26, "Mo115": 1.6, "Cl117": -0.48}, "moments_muB": {"cell": 1.03, "Ir89": 0.0, "Ir90": -0.07, "Mo115": 0.97, "Cl117": 0.0}, "work_function_eV": 4.91, "dipole_e_Å": 0.65}], "positions_Å": {"the reaction's top": "Ir85 8.09 6.24 12.70; Ir86 12.25 8.62 12.63; Ir89 9.49 3.88 12.59; Ir90 10.89 6.27 12.57; Ir94 12.19 3.95 12.61; Ir100 9.46 8.64 12.70; Mo115 10.08 6.86 14.79; Cl116 10.53 6.41 17.04; Cl117 10.82 3.96 14.73; Cl118 9.10 9.03 15.08; Cl119 7.87 5.95 15.09; Cl120 12.21 8.17 14.98"}}], "not_searched": ["No further reaction was searched, since in the learned potential the precursor reacts freely with the face itself."], "note_on_the_rates": "The bound precursor hardly leaves at these temperatures, so its metal is taken up however slowly it then reacts.", "rates": {"celsius": [250, 400, 550], "gas_pressure_Pa": 10, "log10_collisions_with_a_site_per_second": [4.1, 4.1, 4.0], "the_whole_molecule": {"vibrations": "estimated", "entropy_of_adsorption_J_per_mol_K_at_400_C_and_1_bar": -214, "desorption": {"log10_prefactor_per_second_at_400_C": 19.1, "arrhenius_activation_energy_eV_at_400_C": {"r²SCAN+rVV10": 4.29, "rev-vdW-DF2": 3.59, "optB88-vdW": 3.53}, "log10_rate_constant_per_second": {"r²SCAN+rVV10": [-22.3, -13.0, -7.2], "rev-vdW-DF2": [-15.6, -7.8, -2.9], "optB88-vdW": [-14.9, -7.3, -2.5], "spread": [7.4, 5.7, 4.7]}}, "log10_share_of_sites_taken_if_it_did_not_react": {"r²SCAN+rVV10": [0.0, 0.0, 0.0], "rev-vdW-DF2": [0.0, 0.0, 0.0], "optB88-vdW": [0.0, 0.0, 0.0], "spread": [0.0, 0.0, 0.0]}}, "reactions": [{"equation": "MoCl₅ → MoCl₄* + Cl*", "note": "By r²SCAN+rVV10 at 250 °C its product mostly falls back, so its rate rests on the assumed further step, and would be higher if that is quicker, as when its parts move apart on the metal or one of them desorbs.", "vibrations": "from the clean face and estimated", "over_its_transition_state_from_the_bound_molecule": {"log10_prefactor_per_second_at_400_C": 13.2, "arrhenius_activation_energy_eV_at_400_C": {"r²SCAN+rVV10": 0.37, "rev-vdW-DF2": 0.39, "optB88-vdW": 0.38}, "log10_rate_constant_per_second": {"r²SCAN+rVV10": [9.7, 10.4, 11.0], "rev-vdW-DF2": [9.5, 10.3, 10.8], "optB88-vdW": [9.5, 10.3, 10.9], "spread": [0.2, 0.1, 0.2]}}, "log10_reverse_rate_constant_per_second": {"r²SCAN+rVV10": [9.5, 10.1, 10.5], "rev-vdW-DF2": [9.8, 10.3, 10.7], "optB88-vdW": [9.0, 9.8, 10.2], "spread": [0.8, 0.5, 0.5]}, "log10_rate_of_first_reaching_its_product_per_site_per_second": {"r²SCAN+rVV10": [4.1, 4.1, 4.0], "rev-vdW-DF2": [4.1, 4.1, 4.0], "optB88-vdW": [4.1, 4.1, 4.0], "spread": [0.0, 0.0, 0.0]}, "log10_rate_per_site_per_second": {"r²SCAN+rVV10": [0.2, 0.3, 0.4], "rev-vdW-DF2": [-0.3, 0.0, 0.1], "optB88-vdW": [0.5, 0.6, 0.6], "spread": [0.8, 0.6, 0.5]}}]}}, "run_times": ["annealing of the layer with the learned potential PET-MAD and D3(BJ), 2 runs (114 to 128 atoms): 266 to 300 s each on 16 vCPUs (Intel Xeon).", "search for the precursor's poses on the layer with the learned potential PET-MAD and D3(BJ), 2 runs (120 to 134 atoms): 554 to 575 s each on 16 vCPUs (AMD EPYC).", "search for the precursor's reaction in the layer with the learned potential PET-MAD and D3(BJ), 2 runs (120 to 134 atoms): 1,524 to 2,120 s each on 16 vCPUs (AMD EPYC, Intel Xeon).", "r²SCAN+rVV10 relaxation of a molecule in the DFT code, with the learned potential PET-MAD choosing the steps (6 atoms): 93 s on 8 vCPUs (AMD EPYC).", "r²SCAN+rVV10 single point of a molecule in the DFT code, with a search for lower electronic states (6 atoms): 97 s on 8 vCPUs (AMD EPYC).", "r²SCAN+rVV10 relaxation, with the learned potential PET-MAD choosing the steps, 9 runs (120 to 134 atoms): 746 to 1,838 s each on 32 vCPUs (AMD EPYC, Intel Xeon).", "anneals by molecular dynamics, and relaxations with a learned potential, and not DFT, 5 runs (120 to 134 atoms): 135 to 218 s each on one shared H100.", "r²SCAN+rVV10 single point, with a search for lower electronic states, 8 runs (120 to 134 atoms): 561 to 1,116 s each on 32 vCPUs (AMD EPYC, Intel Xeon).", "r²SCAN+rVV10 relaxation, with the learned potential PET-MAD choosing the steps, 3 runs (114 to 128 atoms): 232 to 584 s each on 16 vCPUs (AMD EPYC, Intel Xeon).", "r²SCAN+rVV10 single point, with a search for lower electronic states, 2 runs (114 to 128 atoms): 1,651 to 1,670 s each on 16 vCPUs (AMD EPYC).", "r²SCAN+rVV10 search for a saddle in the DFT code, with the learned potential PET-MAD choosing the steps, 3 runs (120 to 134 atoms): 1,115 to 1,386 s each on 32 vCPUs (AMD EPYC, Intel Xeon).", "rev-vdW-DF2 single point, with a search for lower electronic states, 2 runs (114 to 128 atoms): 750 to 1,109 s each on 16 vCPUs (AMD EPYC).", "optB88-vdW single point, with a search for lower electronic states, 2 runs (114 to 128 atoms): 1,178 to 2,554 s each on 16 vCPUs (AMD EPYC, Intel Xeon).", "rev-vdW-DF2 single point of a molecule in the DFT code, with a search for lower electronic states (6 atoms): 44 s on 8 vCPUs (AMD EPYC).", "optB88-vdW single point of a molecule in the DFT code, with a search for lower electronic states (6 atoms): 38 s on 8 vCPUs (AMD EPYC).", "rev-vdW-DF2 single point, with a search for lower electronic states, 8 runs (120 to 134 atoms): 279 to 1,075 s each on 32 vCPUs (AMD EPYC, Intel Xeon).", "optB88-vdW single point, with a search for lower electronic states, 8 runs (120 to 134 atoms): 322 to 866 s each on 32 vCPUs (AMD EPYC, Intel Xeon)."]}